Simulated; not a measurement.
{"material": "amorphous P₀.₉Er₀.₁O₂.₄ on Si", "family": "amorphous insulators on silicon, germanium and other cubic channels", "design": {"channel": "Si", "host": "P", "guest": "Er", "share": 0.1, "nitrogen": 0}, "what": "one cell of amorphous P₀.₉Er₀.₁O₂.₄", "formula": "Er3O77P29", "method": "Quenched from the melt with the learned potential PET-MAD, which also gave the vibrations, and relaxed with its cell in r²SCAN (our DFT code). The gap with vibrations is from one snapshot, so its difference from the gap at rest is noisy. A gap is at Γ. It passes over one filled level for every 20 anions, and up to as many empty ones that are spread over fewer than ten atoms. The optical permittivity is from r²SCAN in VASP.", "check_against_measurements": {"summary": "This method failed its check, against internal photoemission from one group on 12 channels and photoemission from seven groups on silicon. Between channels, a change in the insulator's conduction edge over the channel's valence edge was 0.68 eV off (root mean square), where 0.5 was allowed and predicting no change gives 0.70. A change of insulator was 0.69 eV off for electrons, against 0.64, and 0.87 for holes, against 0.92. Without silica, both were about twice as far off as predicting no change. Against internal photoemission, the conduction edges of insulators other than silica lay 0.5 eV too low on silicon, on average, and 0.5 eV too high on germanium. Barriers for holes were 0.7 eV too high on average, and Al₂O₃'s and HfO₂'s on silicon 0.9 to 2.3 eV too high. Nine of the alloy channels weren't compared, SiGe among them. The channel's gap, which the barrier for electrons subtracts, is unchecked, as are the density, the permittivity and the bonds.", "properties": {}}, "known_limit": "Where our DFT code holds a lanthanide's 4f shell in the core, it uses pslibrary's PAW files with an added f projector. That projector was set by agreement with VASP, so a repeat in VASP isn't wholly independent.", "caveats": ["The learned potential treated Er as Y. DFT has Er with its 4f shell in the core, so the edges leave out any 4f levels.", "By our own rule, a cell is partly crystallised if its cations' strongest Bragg peak is over half a perfect crystal's. Glassy ones have 0.15 to 0.4 of it, and some lie between.", "The hybrid's gaps of these glasses can miss those of real films by about 2 eV either way. Silica's is 9.9 eV against a measured 8.9 (Afanas'ev and Stesmans, 2000)."], "quench_ps": 14.7, "partly_crystallised": false, "density_g_cm3": 2.479, "optical_permittivity_zz": 2.144, "gap_ev": {"r2scan": 4.626, "hse06": 5.763, "dielectric_dependent_pbe0": 8.865, "dielectric_dependent_pbe0_with_vibrations": 8.4}, "cations": {"Er": {"anions_around": 6.667, "median_bond_angstrom": 2.313}, "P": {"anions_around": 4.0, "median_bond_angstrom": 1.566}}, "largest_force_left_ev_angstrom": 0.063, "structure_from_learned_potential": {"lattice_angstrom": [[12.24, 0.0, 0.0], [0.0, 12.24, 0.0], [0.0, 0.0, 12.24]], "sites_fractional": [["P", 0.779, 0.0058, 0.7423], ["O", 0.9761, 0.5963, 0.797], ["O", 0.8565, 0.3251, 0.8126], ["P", 0.5119, 0.1601, 0.7271], ["O", 0.6034, 0.7615, 0.9313], ["O", 0.505, 0.2668, 0.06], ["O", 0.9073, 0.1828, 0.9478], ["O", 0.5783, 0.0703, 0.4792], ["O", 0.8847, 0.9536, 0.7374], ["O", 0.419, 0.8993, 0.0926], ["O", 0.4526, 0.0669, 0.6843], ["O", 0.3859, 0.8712, 0.5802], ["O", 0.3643, 0.5459, 0.258], ["O", 0.4478, 0.2617, 0.7733], ["O", 0.0892, 0.4244, 0.7816], ["Er", 0.5757, 0.8933, 0.5642], ["O", 0.5279, 0.6424, 0.7766], ["O", 0.0919, 0.6586, 0.3336], ["P", 0.5902, 0.1846, 0.5084], ["P", 0.4823, 0.3185, 0.3439], ["O", 0.2356, 0.8378, 0.1787], ["P", 0.8175, 0.2603, 0.4998], ["P", 0.0147, 0.158, 0.4473], ["O", 0.1282, 0.0439, 0.6722], ["O", 0.8628, 0.5116, 0.6447], ["O", 0.4986, 0.2599, 0.459], ["O", 0.6532, 0.2035, 0.1988], ["O", 0.1345, 0.5613, 0.9331], ["P", 0.4691, 0.6244, 0.2199], ["P", 0.416, 0.5874, 0.7554], ["O", 0.4092, 0.7364, 0.2046], ["O", 0.5002, 0.0745, 0.142], ["O", 0.4609, 0.2252, 0.2625], ["P", 0.3643, 0.8624, 0.4602], ["P", 0.3352, 0.4898, 0.3674], ["O", 0.2084, 0.7771, 0.8568], ["O", 0.5601, 0.4047, 0.3202], ["O", 0.8592, 0.3567, 0.4235], ["O", 0.8, 0.6943, 0.7414], ["O", 0.0138, 0.4679, 0.3621], ["P", 0.3799, 0.3628, 0.7279], ["P", 0.5456, 0.7658, 0.828], ["O", 0.8839, 0.1575, 0.4516], ["O", 0.1667, 0.2481, 0.715], ["Er", 0.1002, 0.8542, 0.3345], ["P", 0.4375, 0.0183, 0.0448], ["P", 0.8873, 0.2014, 0.8313], ["O", 0.697, 0.2397, 0.4587], ["O", 0.53, 0.5773, 0.1315], ["P", 0.751, 0.8854, 0.2096], ["O", 0.0184, 0.926, 0.206], ["O", 0.4121, 0.535, 0.4573], ["P", 0.1633, 0.3259, 0.821], ["P", 0.8397, 0.4179, 0.9037], ["P", 0.4645, 0.6583, 0.4495], ["O", 0.5878, 0.2174, 0.6333], ["P", 0.8161, 0.8527, 0.389], ["O", 0.2844, 0.3709, 0.8141], ["O", 0.9348, 0.8426, 0.4165], ["O", 0.3477, 0.6124, 0.8636], ["O", 0.7812, 0.374, 0.9997], ["O", 0.3435, 0.0705, 0.9969], ["O", 0.835, 0.9064, 0.1177], ["O", 0.6974, 0.0126, 0.6517], ["O", 0.037, 0.2644, 0.3737], ["O", 0.5771, 0.8344, 0.7324], ["O", 0.3577, 0.7225, 0.4342], ["O", 0.5336, 0.9924, 0.9571], ["O", 0.0486, 0.2039, 0.5624], ["O", 0.9111, 0.0921, 0.1598], ["O", 0.9121, 0.3402, 0.225], ["P", 0.6349, 0.0569, 0.9152], ["O", 0.9926, 0.9756, 0.0044], ["O", 0.4674, 0.8916, 0.399], ["O", 0.8275, 0.2778, 0.6152], ["O", 0.6374, 0.8886, 0.1764], ["O", 0.3527, 0.3558, 0.6128], ["O", 0.7337, 0.8425, 0.4776], ["O", 0.5442, 0.6908, 0.5316], ["O", 0.2541, 0.8952, 0.4167], ["O", 0.5256, 0.6458, 0.3338], ["O", 0.6923, 0.1196, 0.9996], ["O", 0.9868, 0.1792, 0.7551], ["O", 0.4517, 0.4613, 0.7691], ["O", 0.7895, 0.5133, 0.8424], ["O", 0.9591, 0.451, 0.9387], ["O", 0.7881, 0.7784, 0.2812], ["P", 0.3134, 0.7367, 0.8905], ["P", 0.0864, 0.1532, 0.6795], ["O", 0.5879, 0.1431, 0.8281], ["O", 0.7882, 0.9602, 0.3146], ["O", 0.3589, 0.3652, 0.3625], ["O", 0.7935, 0.1377, 0.7774], ["P", 0.0465, 0.5197, 0.8668], ["O", 0.3552, 0.6087, 0.6557], ["P", 0.3368, 0.8061, 0.1236], ["P", 0.1111, 0.5428, 0.3034], ["P", 0.5389, 0.2009, 0.1529], ["Er", 0.8109, 0.2209, 0.103], ["O", 0.3291, 0.7299, 0.0225], ["O", 0.2142, 0.5031, 0.3916], ["O", 0.1327, 0.2752, 0.9229], ["O", 0.0636, 0.0575, 0.4089], ["P", 0.8512, 0.5874, 0.7364], ["O", 0.4157, 0.8016, 0.849], ["O", 0.7065, 0.9746, 0.853], ["P", 0.9551, 0.3588, 0.3352], ["P", 0.9511, 0.9805, 0.1161], ["O", 0.1354, 0.4992, 0.1958]]}, "structure_after_r2scan": {"lattice_angstrom": [[12.003, 0.07, 0.275], [0.07, 12.057, -0.224], [0.275, -0.224, 12.192]], "sites_fractional": [["P", 0.7918, 0.998, 0.7214], ["O", 0.95, 0.6251, 0.8228], ["O", 0.9065, 0.3105, 0.8068], ["P", 0.5193, 0.1538, 0.7302], ["O", 0.6116, 0.7598, 0.9251], ["O", 0.5136, 0.2617, 0.0577], ["O", 0.9242, 0.1578, 0.9401], ["O", 0.577, 0.066, 0.4768], ["O", 0.8914, 0.9305, 0.7028], ["O", 0.425, 0.8951, 0.0864], ["O", 0.4691, 0.0514, 0.6915], ["O", 0.3654, 0.871, 0.5962], ["O", 0.3704, 0.5413, 0.2536], ["O", 0.4421, 0.2491, 0.7835], ["O", 0.1134, 0.4909, 0.8232], ["Er", 0.5572, 0.9009, 0.5714], ["O", 0.5312, 0.6384, 0.7733], ["O", 0.0873, 0.666, 0.326], ["P", 0.5862, 0.1831, 0.5054], ["P", 0.4826, 0.3168, 0.3454], ["O", 0.2369, 0.8617, 0.1926], ["P", 0.8105, 0.2719, 0.5017], ["P", 0.0177, 0.1639, 0.4454], ["O", 0.2229, 0.1305, 0.6582], ["O", 0.935, 0.5014, 0.6521], ["O", 0.4924, 0.2568, 0.4583], ["O", 0.6642, 0.2041, 0.193], ["O", 0.075, 0.6242, 0.9904], ["P", 0.471, 0.6287, 0.2172], ["P", 0.4195, 0.5783, 0.7605], ["O", 0.3969, 0.7342, 0.2021], ["O", 0.5154, 0.068, 0.1372], ["O", 0.4659, 0.2219, 0.2603], ["P", 0.3427, 0.8665, 0.4765], ["P", 0.3326, 0.4916, 0.3637], ["O", 0.2063, 0.7682, 0.8469], ["O", 0.5628, 0.4034, 0.3251], ["O", 0.8531, 0.3616, 0.4178], ["O", 0.7833, 0.6579, 0.7042], ["O", 0.0072, 0.4736, 0.3507], ["P", 0.3817, 0.3542, 0.7362], ["P", 0.5491, 0.7639, 0.8264], ["O", 0.8857, 0.1653, 0.4621], ["O", 0.1256, 0.3203, 0.7074], ["Er", 0.0882, 0.8587, 0.3366], ["P", 0.4456, 0.0159, 0.0429], ["P", 0.9205, 0.1819, 0.8237], ["O", 0.6947, 0.2382, 0.4547], ["O", 0.5424, 0.5842, 0.1286], ["P", 0.7353, 0.8577, 0.2191], ["O", 0.0017, 0.9027, 0.2033], ["O", 0.4067, 0.5385, 0.4549], ["P", 0.1512, 0.3673, 0.8287], ["P", 0.8473, 0.4031, 0.8899], ["P", 0.4545, 0.6647, 0.4506], ["O", 0.5818, 0.2189, 0.6318], ["P", 0.8026, 0.8484, 0.3977], ["O", 0.2827, 0.3725, 0.824], ["O", 0.9227, 0.8546, 0.4248], ["O", 0.3499, 0.6078, 0.8734], ["O", 0.7798, 0.3478, 0.9757], ["O", 0.3481, 0.0721, 0.0062], ["O", 0.8151, 0.8815, 0.1206], ["O", 0.7029, 0.0167, 0.6423], ["O", 0.0389, 0.2693, 0.3713], ["O", 0.5765, 0.8345, 0.7317], ["O", 0.3428, 0.7255, 0.4402], ["O", 0.5403, 0.9905, 0.9456], ["O", 0.0554, 0.2085, 0.5593], ["O", 0.8973, 0.0701, 0.1528], ["O", 0.9161, 0.3295, 0.2184], ["P", 0.6467, 0.0539, 0.9058], ["O", 0.9787, 0.9369, 0.9986], ["O", 0.447, 0.9013, 0.4135], ["O", 0.8066, 0.3036, 0.6164], ["O", 0.6194, 0.8426, 0.1934], ["O", 0.3567, 0.3439, 0.6215], ["O", 0.7165, 0.836, 0.4872], ["O", 0.5317, 0.6985, 0.5334], ["O", 0.2296, 0.8969, 0.438], ["O", 0.5199, 0.6561, 0.3326], ["O", 0.7027, 0.1125, 0.9942], ["O", 0.0287, 0.1454, 0.7522], ["O", 0.4597, 0.4517, 0.7746], ["O", 0.7925, 0.4844, 0.8164], ["O", 0.9452, 0.4654, 0.9466], ["O", 0.7873, 0.7613, 0.2936], ["P", 0.309, 0.7356, 0.8933], ["P", 0.1202, 0.1932, 0.6707], ["O", 0.6032, 0.1453, 0.824], ["O", 0.7631, 0.9468, 0.3186], ["O", 0.355, 0.3642, 0.3617], ["O", 0.8253, 0.1287, 0.7597], ["P", 0.0234, 0.5644, 0.9023], ["O", 0.3545, 0.5926, 0.6646], ["P", 0.3322, 0.8141, 0.1276], ["P", 0.1103, 0.5475, 0.2958], ["P", 0.5493, 0.1984, 0.1493], ["Er", 0.823, 0.2102, 0.0935], ["O", 0.306, 0.7391, 0.0263], ["O", 0.2083, 0.5096, 0.3874], ["O", 0.1091, 0.3012, 0.9175], ["O", 0.0639, 0.0601, 0.3992], ["P", 0.8654, 0.5736, 0.727], ["O", 0.4163, 0.8, 0.8586], ["O", 0.7217, 0.971, 0.8381], ["P", 0.9536, 0.3595, 0.3283], ["P", 0.9361, 0.9521, 0.1117], ["O", 0.1453, 0.4982, 0.1894]]}, "run_times": ["r²SCAN and HSE06 on the channel's crystal in our DFT code (8 atoms): 26 s on 16 vCPUs (Intel Xeon).", "melt, quench and vibrations of the glass with PET-MAD, 6 runs (109 atoms): 1,212 to 2,873 s each on 4 vCPUs (AMD EPYC, Intel Xeon).", "r²SCAN relaxation of the glass in our DFT code, 6 runs (109 atoms): 379 to 1,622 s each on 16 vCPUs (AMD EPYC, Intel Xeon).", "levels of the glass in our DFT code, once with HSE06 and twice with dielectric-dependent PBE0, 6 runs (109 atoms): 255 to 710 s each on 16 vCPUs (AMD EPYC, Intel Xeon).", "melt and quench of the insulator on the channel with PET-MAD, 10 runs (226 atoms): 521 to 1,642 s each on 16 vCPUs (AMD EPYC, Intel Xeon).", "r²SCAN relaxation of the stack in our DFT code, 10 runs (226 atoms): 182 to 463 s each on 16 vCPUs (AMD EPYC, Intel Xeon)."]}